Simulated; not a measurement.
{"formula": "CsRbAgBi", "space_group": "P2_1/m", "property": "refractive index and optical absorption", "method": {"name": "r²SCAN with spin–orbit coupling, by independent particles, with the shift that would give HSE06's gap without the coupling, and without excitons, local fields or phonons", "program": "dft", "known_error": "In our tests it missed 15 measured gaps of compounds of Tl, Pb or Bi by 0.4 eV on average, mostly too low, and eight refractive indices were 4% too high."}, "notes": ["Each transition is smeared by 0.1 eV, which limits how well an onset is placed.", "The remaining notes are on the crystal's structure and ground state.", "The gap in r²SCAN+rVV10 is typically 20 to 30% too narrow, by our tests.", "With spin–orbit coupling a gap in r²SCAN+rVV10 is usually too narrow, so it needn't be nearer the real one than the gap without."], "caution": "Some of these results are doubtful; see the notes after them.", "values": {"refractive_index_at_long_wavelengths": 2.79, "electronic_permittivity": 7.8, "refractive_index_at_589_nm": 3.9, "refractive_index_at_589_nm_by_polarisation": {"at 35° from a": 3.07, "along b": 3.96, "at 51° from c": 4.54}, "birefringence_at_long_wavelengths": 0.462, "birefringence_at_589_nm": 1.468, "abbe_number": null, "onset_of_direct_absorption_at_1_per_μm_eV": 1.47, "onset_above_band_gap_eV": 0.26, "onset_of_direct_absorption_at_10_per_μm_eV": 1.92, "direct_absorption_at_589_nm_per_μm": 23, "efficiency_of_an_ideal_solar_cell_0.5_μm_thick_by_direct_absorption_percent": 25.7}, "structure": {"cell": {"a": 6.688, "b": 6.657, "c": 7.573, "beta": 106.71}, "sites": [["Cs", "2e", 0.4543, 0.25, 0.8337], ["Rb", "2e", 0.8114, 0.25, 0.5118], ["Ag", "2a", 0, 0, 0], ["Bi", "2e", 0.2353, 0.25, 0.2729]], "relaxed_in": "r²SCAN+rVV10", "starting_structure": "a calculated one from the Open Quantum Materials Database"}, "ground_state": {"method": "r²SCAN+rVV10", "program": "dft", "energy_above_hull_meV_per_atom": 0, "magnetic_order": "none"}, "notes_on_the_results": {"notes": ["Every transition is moved up by 0.16 eV, which without the coupling would make the least direct gap 1.44 eV, as in HSE06. The coupling narrows r²SCAN's least direct gap by 0.07 eV, to 1.21 eV, which the shift makes 1.37 eV. It narrows r²SCAN's band gap by 0.23 eV, and the same change turns the 1.44 eV in HSE06 into 1.21 eV.", "The absorption at 589 nm is rough: near that height above the edge, a sum on this k-mesh without the coupling is up to 20% off the converged absorption. The absorption that is given below without the coupling is the converged one.", "Some polarisation reaches 1 per μm at 1.43 eV, and at 1.55 eV all of them do, a spread of 0.11 eV. The first polarisation lies along b and the last perpendicular to the ab plane, 90° apart.", "Up to 8 eV, the mean ε₂, smoothed by 0.1 eV, has a peak of 12 at 2.4 eV.", "Light of 589 nm lies above the direct gap, so the index there is the real part of a complex one, which we haven't tested and which can change fast with the wavelength. The mean index doesn't rise from 656 nm to 486, where it is 3.78 and 3.07, so it has no Abbe number.", "Sunlight (AM1.5G) offers 39.5 mA/cm² above the band gap of 1.21 eV, of which a film 500 nm thick on a mirror, with no reflection at its front, absorbs 30.7 by direct transitions. With only the radiative loss of a perfect absorber with that gap, a film's efficiency would be 25.7%.", "Without the coupling, by the same functional and shift, absorption would reach 1 per μm at 1.77 eV, which is 0.33 eV above its band gap of 1.44 eV; the spread between polarisations would be 0.33 eV; at 589 nm the absorption would be 5.3 per μm and the index 3.97; a film's efficiency would be 22.9%."]}, "run_times": {"this_property": ["r²SCAN single point, 2 runs (8 atoms): 12 s (30 k-points) and 26 s (120 k-points) on 4 vCPUs (Intel Xeon).", "r²SCAN single point with band energies, 2 runs (8 atoms, 30 k-points): 10 s (bands at 5 k-points) and 34 s (bands at 75 k-points) on 4 vCPUs (Intel Xeon).", "HSE06 single point with band energies (8 atoms, 48 k-points, bands at 6 k-points): 24 s on 16 vCPUs (Intel Xeon).", "r²SCAN+SOC single point with band energies (8 atoms, 30 k-points, with a search for the band edges over many further k-points): 15 s on 16 vCPUs (Intel Xeon).", "r²SCAN+SOC single point with independent-particle optics (8 atoms, 36 k-points, 972-point k-mesh for the optics, 214 bands): 7.8 min on 16 vCPUs (Intel Xeon).", "r²SCAN single point with independent-particle optics (8 atoms, 36 k-points, 972-point k-mesh for the optics, 107 bands): 41 s on 16 vCPUs (Intel Xeon).", "r²SCAN single point with independent-particle optics (8 atoms, 60 k-points, 30-point k-mesh for the optics, 107 bands, k·p interpolation between the k-points): 80 s on 4 vCPUs (Intel Xeon).", "Together these used 2.6 vCPU-hours."]}}